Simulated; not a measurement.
{"formula": "BaAgAsS3", "space_group": "C2/m", "property": "large polarons", "method": {"name": "r²SCAN+rVV10, by Fröhlich's model and Feynman's solution of it, from the band masses, the Born charges and the vibrations at Γ, with the response to a field in r²SCAN", "program": "dft", "known_error": "In our tests on six simple semiconductors and halides, the electrons' coupling lay within 20% of the value that follows from measurements in five (listed by Devreese, arXiv:cond-mat/0004497) and was half of it in CuCl (whose measured phonon we took from memory), and holes, edges of d or f bands and compounds of Pb, Bi or Po weren't tested."}, "notes": ["The remaining notes are on the crystal's structure and ground state.", "r²SCAN+rVV10 puts Cu's and Ag's filled d levels too high, so such a compound's gap is typically 0.6 to 1.1 eV too narrow, and can close."], "structure": {"cell": {"a": 10.312, "b": 7.366, "c": 8.525, "beta": 112.69}, "sites": [["Ag", "4g", 0, 0.1975, 0], ["Ba", "4i", 0.2067, 0, 0.6695], ["As", "4i", 0.404, 0, 0.3109], ["S", "4i", 0.242, 0, 0.0547], ["S", "8j", 0.0412, 0.2549, 0.303]], "relaxed_in": "r²SCAN+rVV10", "starting_structure": "a calculated one from the Alexandria database"}, "values": {"electron_frohlich_coupling": null, "electron_polaron_binding_meV": null, "electron_polaron_mass_m_e": null, "hole_frohlich_coupling": null, "hole_polaron_binding_meV": null, "hole_polaron_mass_m_e": null, "mean_longitudinal_polar_phonon_meV": null}, "ground_state": {"method": "r²SCAN+rVV10", "program": "dft", "energy_above_hull_meV_per_atom": 61, "magnetic_order": "none"}, "notes_on_the_results": {"notes": ["A vibration at Γ is too near zero to tell whether the crystal would distort. It lies at 12i cm⁻¹, and its kinetic energy is 48% Ba, 33% S and 17% Ag. The model can't be solved with that vibration. ε∞, which doesn't depend on the vibrations, is 6.44."]}, "run_times": {"this_property": ["r²SCAN+rVV10 finite-difference Γ-point phonons with their ground state (12 atoms, 75 k-points): 2.6 min on 16 vCPUs (Intel Xeon).", "r²SCAN DFPT permittivity and Born charges with their ground state (12 atoms, 75 k-points, further k-points of its own for the field's response): 53 s on 16 vCPUs (Intel Xeon).", "r²SCAN+rVV10 single point with band energies, 4 runs (12 atoms, 36 k-points): from 10 s (bands at 35 k-points) to 20 s (bands at 105 k-points) on 16 vCPUs (Intel Xeon), summing to 58 s.", "r²SCAN+rVV10 single point with band energies (12 atoms, 36 k-points, bands at 25 k-points): 20 s on 4 vCPUs (Intel Xeon).", "Together these used 73 vCPU-minutes."]}}